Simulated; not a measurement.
{"formula": "Ba3GaAlSi2", "space_group": "Imm2", "property": "orbital make-up of the electronic states", "method": {"name": "r²SCAN, with Löwdin's projections of the states", "program": "our DFT code", "known_error": "In our tests on 61 crystals, our DFT code and VASP agreed within 0.05 eV on a centre and 1 point on a share nine times in ten, but another choice of orbitals often changes a share by 10 to 60% of itself, and typically moves a centre by 0.1 eV, or by 0.3 for an early metal's d and 0.7 for a metal's p."}, "notes": ["Our DFT code projects the states on free atoms' orbitals, made orthogonal by Löwdin's method, and our own script averages over energy, so counts and shares are approximate.", "A shell's centre is the mean energy of the middle 80% of its filled states, over all its element's atoms, and its marks are the means around their 10% and 90% points. Its count includes its share of the bonds, so a formally empty shell has one too.", "Energies are from the Fermi level, and states are counted down to −17 eV. A shell may have gaps between its marks, so its centre is a mean and needn't be a level. Weight in a distant band can pull a mark far out, and the centre too.", "Densities of states are of both spins, and are converged to about 5%, except beside narrow peaks and in dips. Those at the Fermi level are averaged over about 0.1 eV, so beside a steep edge they take in its tail.", "The rest of the states lies in shells that aren't named, such as most elements' outer s, or in no orbital, as between the atoms. Most metals' empty p shells aren't projected on, so their neighbours' counts and shares take in part of that weight.", "The empty d shell of Ba is projected on for the shares, and not for the counts.", "The d shell of Ba is wide enough to take in part of the neighbours' states, so its weight at the Fermi level can be too high.", "These states are calculated without spin–orbit coupling, which would split Ba 5p."], "structure": {"cell": {"a": 4.289, "b": 5.118, "c": 19.833}, "sites": [["Ba", "2a", 0, 0, 0], ["Ba", "2a", 0, 0, 0.3673], ["Ba", "2b", 0, 0.5, 0.6805], ["Ga", "2b", 0, 0.5, 0.1189], ["Al", "2b", 0, 0.5, 0.2463], ["Si", "2a", 0, 0, 0.5502], ["Si", "2a", 0, 0, 0.8147]], "relaxed_in": "r²SCAN", "starting_structure": "a calculated one from the Open Quantum Materials Database"}, "values": {"filled_shells": {"Ba 5p": {"electrons_per_atom": 6.0, "centre_eV": -13.92, "lower_mark_eV": -14.3, "upper_mark_eV": -13.4}, "Ga 4s": {"electrons_per_atom": 1.2, "centre_eV": -6.54, "lower_mark_eV": -8.6, "upper_mark_eV": -3.4}, "Ga 4p": {"electrons_per_atom": 2.7, "centre_eV": -2.48, "lower_mark_eV": -8.1, "upper_mark_eV": -0.4}, "Al 3p": {"electrons_per_atom": 2.5, "centre_eV": -2.69, "lower_mark_eV": -8.6, "upper_mark_eV": -0.4}, "Si 3p": {"electrons_per_atom": 3.7, "centre_eV": -1.78, "lower_mark_eV": -4.7, "upper_mark_eV": -0.7}}, "states_at_the_fermi_level_per_eV_per_atom": 0.36, "mean_states_per_eV_per_atom_in_ranges_from_the_fermi_level": {"−1.5 to 0 eV": 0.63, "−0.3 to 0 eV": 0.46, "0 to 0.3 eV": 0.32, "0 to 1.5 eV": 0.55}, "shares_at_the_fermi_level_percent": {"Ba 5d": 62, "Si 3p": 11, "Ga 4p": 10, "Al 3p": 9, "Ga 4s": 1, "the rest": 7}, "states_at_the_fermi_level_per_eV_per_atom_of_its_element": {"Ba 5d": 0.52, "Ga 4s": 0.028, "Ga 4p": 0.25, "Al 3p": 0.23, "Si 3p": 0.15}}, "ground_state": {"method": "r²SCAN", "program": "our DFT code", "energy_above_hull_meV_per_atom": 0, "magnetic_order": "none"}, "notes_on_the_results": {"notes": ["Within 1.5 eV of the Fermi level the density of states, per eV and atom and averaged over about 0.1 eV, is highest (1.06) at −1.30 eV. It stays above half of that from −2.18 to −0.93 eV, which reaches beyond those 1.5 eV. Within 1.5 eV of the Fermi level it is lowest (0.30) at +0.20 eV."]}, "run_times": {"this_property": ["Our DFT code, r²SCAN single point with density of states, 2 runs (7 atoms, 9×9×9 k-mesh, 16×16×16 k-mesh for the density of states): 70 to 73 s each on 16 vCPUs (AMD EPYC).", "Of these, the runs added for the analysis of the shells (methods run: r²SCAN) used 19 vCPU-minutes.", "Of these, the runs added for the analysis of the Fermi level (methods run: r²SCAN) used 19 vCPU-minutes.", "A calculation may also rest on runs that weren't added for it."]}}